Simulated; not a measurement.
{"formula": "Mn2Pd3Ag", "space_group": "P4/mmm", "property": "relaxed structure and formation energy", "method": {"name": "r²SCAN", "program": "dft", "known_error": "On magnetic metals in our tests, it missed measured formation enthalpies by 0.08 eV per atom and volumes by 2% on average. Its competing phases and elements may have used any of our builds. Put on one zero, their energies agreed within 0.13 meV per atom in nine of ten, but about one magnetic run in fifty ended in another state."}, "notes": ["A learned potential took the relaxation's first steps, and DFT finished it. No distortion of lower symmetry was looked for, except any that an order of spins or orbitals brings, so the crystal may be unstable against one.", "The hull is built from a list of measured and predicted phases of these elements, in the same method. Most of those were relaxed by a learned potential and then loosely by DFT, which in a few left the potential's cell as it was.", "In our tests the cohesive energies of 22 transition metals missed by 0.4 eV per atom on average, and a compound carries its elements' errors in proportion.", "The states at the Fermi level are averaged over about 0.1 eV.", "A label such as Pd1 counts that element's sites, in the structure's order.", "The formation energy is relative to antiferromagnetic δ-Mn (lower in r²SCAN than its usual form), fcc Pd (ferromagnetic in r²SCAN, unlike the real metal; the moments lower that metal by about 10 meV per Pd atom) and fcc Ag.", "Our list of phases has no other structure of this formula, so none was compared.", "r²SCAN can give a metal moments that are too large, or that the real one lacks, and can choose the wrong order.", "r²SCAN's large moments on Mn made several metals' volumes over 5% too large in our tests."], "values": {"formation_energy_eV_per_atom": -0.412, "energy_above_hull_meV_per_atom": 5, "cohesive_energy_eV_per_atom": 4.02, "band_gap_eV": 0.0, "states_at_fermi_level_per_eV_per_atom": 0.25, "unenhanced_sommerfeld_coefficient_mJ_per_K2_per_mol_of_atoms": 0.58, "density_g_per_cm3": 9.78, "volume_Å3_per_atom": 15.19, "magnetic_order": "antiferromagnetic", "kind_of_order_is_decided_in_this_method": true, "net_moment_μB_per_formula_unit": 0.0, "dimensions_of_bonding": 3, "is_polar": false, "nearest_neighbours_Å": {"Mn–Pd": 2.66, "Pd–Ag": 2.86}, "neighbours": {"Mn": "8 Pd (4 at 2.66 and 4 at 2.72 Å) and 4 Mn at 2.87 Å [cuboctahedron]", "Pd1": "8 Mn at 2.72 Å and 4 Pd at 2.87 Å [cuboctahedron]", "Pd2": "4 Mn at 2.66 Å, 4 Ag at 2.86 Å and 4 Pd at 2.87 Å [cuboctahedron]", "Ag": "8 Pd at 2.86 Å and 4 Ag at 2.87 Å [cuboctahedron]"}, "shortest_distances_of_other_pairs_Å": {"Mn–Ag": 3.74}, "lowest_mixture_of_other_formulas": [{"formula": "Mn7Pd9", "space_group": "I4/mmm", "share_of_atoms": 0.711, "formation_energy_eV_per_atom": -0.521, "structure_is_from": "the Materials Project"}, {"formula": "PdAg3", "space_group": "P4/mmm", "share_of_atoms": 0.222, "formation_energy_eV_per_atom": -0.075, "structure_is_by_analogy": true}, {"formula": "MnPd2", "space_group": "Pnma", "share_of_atoms": 0.067, "formation_energy_eV_per_atom": -0.454, "structure_is_from": "the Materials Project"}], "energy_above_that_mixture_meV_per_atom": 5}, "structure": {"cell": {"a": 2.865, "c": 11.105}, "sites": [["Mn", "2g", 0, 0, 0.1634], ["Pd", "1c", 0.5, 0.5, 0], ["Pd", "2h", 0.5, 0.5, 0.3179], ["Ag", "1b", 0, 0, 0.5]], "relaxed_in": "r²SCAN", "before_relaxation": {"source": "a calculated one from the Alexandria database", "space_group": "P4/mmm", "cell": {"a": 2.984, "c": 10.539}, "sites": [["Mn", "2g", 0, 0, 0.1618], ["Pd", "1c", 0.5, 0.5, 0], ["Pd", "2h", 0.5, 0.5, 0.3145], ["Ag", "1b", 0, 0, 0.5]]}}, "notes_on_the_results": {"notes": ["Its electrons could fill whole bands, but these overlap the next by at least 1.91 eV."]}, "run_times": {"relaxation_and_ground_state": ["The learned potential PET-OMat, first guess at the structure, which DFT may not use (6 atoms): 7 s on 4 vCPUs (Intel Xeon).", "r²SCAN single point, 21 runs (spin-polarised): from 11 s (6 atoms, 486 k-points, light settings) to 62 s (12 atoms, 243 k-points, light settings) on 4 vCPUs, summing to 8.2 min.", "r²SCAN single point, 7 runs (12 atoms, spin-polarised): from 9 s (256 k-points, light settings) to 14 s (486 k-points) on 16 vCPUs (AMD EPYC), summing to 79 s.", "r²SCAN relaxation, 8 runs (spin-polarised): from 8 s (12 atoms, 243 k-points, 2 steps) to 24 s (12 atoms, 196 k-points, 7 steps) on 16 vCPUs (AMD EPYC), summing to 2.1 min.", "r²SCAN single point with band energies (12 atoms, 486 k-points, bands at 126 k-points, spin-polarised): 30 s on 16 vCPUs (AMD EPYC).", "Together these used 97 vCPU-minutes."]}}